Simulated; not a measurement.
{"formula": "C4H4N8", "space_group": "P2_1/c", "property": "band gap", "method": {"name": "HSE06, without phonons or spin–orbit coupling, but for the values that name the coupling", "program": "dft", "known_error": ""}, "notes": ["HSE06's band edges were sought on its k-mesh, at points where the ground state's bands lie at or near their edges, and where its own levels pointed to a narrower gap. So a place that symmetry doesn't fix is usually taken from those bands, and is only rough.", "Coordinates of k are in the reciprocal axes of the conventional cell."], "structure": {"cell": {"a": 4.894, "b": 6.447, "c": 10.865, "beta": 113.52}, "sites": [["C", "4e", 0.1986, 0.1655, 0.4439], ["C", "4e", 0.2733, 0.6717, 0.1917], ["H", "4e", 0.4121, 0.2089, 0.5201], ["H", "4e", 0.4999, 0.7275, 0.2387], ["N", "4e", 0.0571, 0.7189, 0.5924], ["N", "4e", 0.1129, 0.5336, 0.547], ["N", "4e", 0.1402, -0.0033, 0.3724], ["N", "4e", 0.1612, 0.5001, 0.2142]], "relaxed_in": "r²SCAN+rVV10", "starting_structure": "a measured one from the Crystallography Open Database"}, "values": {"band_gap_eV": 3.96, "gap_type": "indirect", "valence_top_at": "zone-boundary point k = (0.5, 0, 0)", "conduction_bottom_at": "near k = (0, 0.33, 0)", "least_direct_gap_eV": 4.13, "least_direct_gap_at": "near k = (0.5, 0.43, 0)", "band_gap_with_spin_orbit_eV": 3.96}, "ground_state": {"method": "r²SCAN+rVV10", "program": "dft", "energy_above_hull_meV_per_atom": 451, "band_gap_eV": 2.84, "magnetic_order": "none"}, "notes_on_the_results": {"notes": ["Spin–orbit coupling doesn't change the gap in r²SCAN on this structure, and so is taken not to change HSE06's.", "The remaining notes are on the crystal's structure and ground state.", "Its volume ends 7% smaller than in the measured structure from which it began. The calculation leaves out thermal and zero-point expansion."]}, "run_times": {"this_property": ["HSE06 single point with band energies (32 atoms, 30 k-points, bands at 9 k-points): 21 s on 16 vCPUs (AMD EPYC).", "r²SCAN single point (32 atoms, 30 k-points): 11 s on 4 vCPUs (Intel Xeon).", "r²SCAN single point (32 atoms, 120 k-points): 8 s on 16 vCPUs (AMD EPYC).", "r²SCAN single point with band energies, 3 runs (32 atoms, 30 k-points): from 5 s (bands at 24 k-points) to 12 s (bands at 94 k-points) on 16 vCPUs (AMD EPYC), summing to 23 s.", "r²SCAN+SOC single point with band energies (32 atoms, 30 k-points, with a search for the band edges over many further k-points): 12 s on 16 vCPUs (AMD EPYC).", "Together these used 18 vCPU-minutes.", "Of these, the runs added for a study of the band edges with spin–orbit coupling (methods run: r²SCAN, r²SCAN+SOC) used 12 vCPU-minutes.", "A calculation may also rest on runs that weren't added for it."]}}